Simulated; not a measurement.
{"formula": "Zr2RuSi2", "space_group": "P4/mbm", "property": "relaxed structure and formation energy", "method": {"name": "r²SCAN", "program": "dft", "known_error": "On alloys and other crystals with few anions or none in our tests, it missed measured formation enthalpies by 0.05 eV per atom and volumes by 1.5% on average. Its competing phases and elements may have used any of our builds. Put on one zero, their energies agreed within 0.13 meV per atom in nine of ten, but about one magnetic run in fifty ended in another state."}, "notes": ["A learned potential took the relaxation's first steps, and DFT finished it. No distortion of lower symmetry was looked for, except any that an order of spins or orbitals brings, so the crystal may be unstable against one.", "The hull is built from a list of measured and predicted phases of these elements, in the same method. Most of those were relaxed by a learned potential and then loosely by DFT, which in a few left the potential's cell as it was.", "In our tests the cohesive energies of 22 transition metals missed by 0.4 eV per atom on average, and a compound carries its elements' errors in proportion.", "The states at the Fermi level are averaged over about 0.1 eV.", "The formation energy is relative to ω-Zr (lower in r²SCAN than its usual form), hcp Ru and diamond Si."], "structure": {"cell": {"a": 6.333, "c": 4.151}, "sites": [["Zr", "4g", 0.1733, 0.6733, 0], ["Ru", "2b", 0, 0, 0.5], ["Si", "4h", 0.3643, 0.8643, 0.5]], "relaxed_in": "r²SCAN", "before_relaxation": {"source": "a calculated one from the Alexandria database", "space_group": "P4/mbm", "cell": {"a": 6.367, "c": 4.153}, "sites": [["Zr", "4g", 0.1732, 0.6732, 0], ["Ru", "2b", 0, 0, 0.5], ["Si", "4h", 0.3643, 0.8643, 0.5]]}}, "values": {"formation_energy_eV_per_atom": -0.962, "energy_above_hull_meV_per_atom": 30, "cohesive_energy_eV_per_atom": 6.36, "band_gap_eV": 0.0, "states_at_fermi_level_per_eV_per_atom": 0.32, "unenhanced_sommerfeld_coefficient_mJ_per_K2_per_mol_of_atoms": 0.76, "density_g_per_cm3": 6.78, "volume_Å3_per_atom": 16.65, "magnetic_order": "none", "dimensions_of_bonding": 3, "is_polar": false, "nearest_neighbours_Å": {"Si–Si": 2.43, "Ru–Si": 2.46, "Zr–Si": 2.69}, "neighbours": {"Zr": "6 Si (2 at 2.69 and 4 at 2.86 Å), 5 Zr (1 at 3.10 and 4 at 3.31 Å) and 4 Ru at 3.13 Å", "Ru": "4 Si at 2.46 Å and 8 Zr at 3.13 Å [cuboctahedron]", "Si": "1 Si at 2.43 Å, 2 Ru at 2.46 Å and 6 Zr (2 at 2.69 and 4 at 2.86 Å)"}, "lowest_mixture_of_other_formulas": [{"formula": "ZrRuSi", "space_group": "Ima2", "share_of_atoms": 0.6, "formation_energy_eV_per_atom": -0.999, "structure_is_by_analogy": true}, {"formula": "ZrSi", "space_group": "Cmcm", "share_of_atoms": 0.4, "formation_energy_eV_per_atom": -0.98, "structure_is_from": "the Materials Project"}], "energy_above_that_mixture_meV_per_atom": 30}, "notes_on_the_results": {"notes": ["Another structure of this formula, one from Alexandria in space group C2/m, lies 10 meV per atom below the crystal. That structure has a formation energy of −0.972 eV per atom and 16.9 Å³ per atom, and is listed with 10 atoms in its primitive cell. On its own mesh of k-points, that structure's gap is zero in r²SCAN.", "The ZrRuSi in the mixture lies 10 meV per atom below a measured form, which is in space group P-62m (COD 1527597).", "No lower state came from starting with parallel or opposed spins."]}, "run_times": {"relaxation_and_ground_state": ["The learned potential PET-MAD, first guess at the structure, which DFT may not use (10 atoms): 17 s on 4 vCPUs (AMD EPYC).", "r²SCAN single point, 9 runs: from 13 s (10 atoms, 192 k-points, light settings) to 62 s (20 atoms, 96 k-points, spin-polarised, light settings) on 4 vCPUs (Intel Xeon), summing to 4.8 min.", "r²SCAN single point, 2 runs (20 atoms, 96 k-points, spin-polarised, light settings): 10 to 13 s each on 16 vCPUs.", "r²SCAN relaxation (10 atoms, 216 k-points, 4 steps): 32 s on 4 vCPUs (Intel Xeon).", "r²SCAN single point with band energies (10 atoms, 300 k-points, bands at 153 k-points): 5 s on 16 vCPUs (AMD EPYC).", "Together these used 30 vCPU-minutes."]}}